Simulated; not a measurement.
{"formula": "SrSnS2", "space_group": "P4/mmm", "property": "electric field gradients and quadrupole couplings", "method": {"name": "r²SCAN+rVV10", "program": "dft", "known_error": "In our tests on 74 crystals, 83 quadrupole couplings of various elements lay typically 10% from the measured ones, and within 25% four times in five, though small ones can be far off."}, "notes": ["The gradients are for atoms at rest. Vzz is the tensor's principal value of largest size. A coupling is the size of eQVzz/h, for the isotope's tabulated quadrupole moment Q (Stone, IAEA, INDC(NDS)-0833, 2021). A site's number counts its element's sites in the structure's order.", "Spin–orbit coupling is left out, which can move the gradients at and beside Sn. In our tests it moved some heavy elements' by next to nothing, and Bi's in Bi₂Se₃ by over half."], "caution": "The crystal's structure or ground state is in some doubt; see the notes after the results.", "structure": {"cell": {"a": 4.177, "c": 5.902}, "sites": [["Sr", "1a", 0, 0, 0], ["Sn", "1d", 0.5, 0.5, 0.5], ["S", "1b", 0, 0, 0.5], ["S", "1c", 0.5, 0.5, 0]], "relaxed_in": "r²SCAN+rVV10", "starting_structure": "a calculated one from the Open Quantum Materials Database"}, "values": {"sites": {"Sr": {"Vzz_1e21_V_per_m2": 0.31, "asymmetry": 0.0, "isotope": "87Sr", "quadrupole_coupling_size_MHz": 2.3, "highest_NQR_line_MHz": 0.384}, "Sn": {"Vzz_1e21_V_per_m2": -0.23, "asymmetry": 0.0}, "S1": {"Vzz_1e21_V_per_m2": -8.59, "asymmetry": 0.0, "Vzz_axis": "along c (towards a neighbouring Sr)", "isotope": "33S", "quadrupole_coupling_size_MHz": 14.4, "highest_NQR_line_MHz": 7.21}, "S2": {"Vzz_1e21_V_per_m2": 8.45, "asymmetry": 0.0, "Vzz_axis": "along c (towards a neighbouring Sn)", "isotope": "33S", "quadrupole_coupling_size_MHz": 14.2, "highest_NQR_line_MHz": 7.09}}}, "ground_state": {"method": "r²SCAN+rVV10", "program": "dft", "energy_above_hull_meV_per_atom": 51, "magnetic_order": "none"}, "notes_on_the_results": {"notes": ["By Löwdin's projections, S1's p orbital along the axis of Vzz holds 1.71 electrons, and the two across it 1.49 each on average; S2's p orbital along the axis of Vzz holds 1.45 electrons, and the two across it 1.66 each on average. These counts move charge from anions to cations, so they compare only between sites with like neighbours, and to about 0.03 electron. In our tests such counts followed large changes of a gradient, but not always those of about 10%.", "The remaining notes are on the crystal's structure and ground state.", "The crystal lies 51 meV per atom above another structure of this formula, one built by analogy with a form of BaSnS₂, in space group P2_1/c.", "In r²SCAN+rVV10, a gap as narrow as this crystal's is often half the real one, or less."]}, "run_times": {"this_property": ["r²SCAN+rVV10 single point with electric field gradients (4 atoms, 392 k-points): 7 s on 4 vCPUs (AMD EPYC).", "r²SCAN+rVV10 single point (4 atoms, 392 k-points): 6 s on 4 vCPUs (AMD EPYC).", "Together these used 52 vCPU-seconds."]}}